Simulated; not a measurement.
{"formula": "Na3LaY2Se6", "space_group": "C2/m", "property": "refractive index and optical absorption", "method": {"name": "r²SCAN+rVV10 by independent particles, moved to HSE06's gap, without excitons, local fields, phonons or spin–orbit coupling", "program": "dft", "known_error": "In our tests on 54 crystals with direct gaps over 1.2 eV, it missed the refractive index measured below the gap by 3% on average, while Abbe numbers were about a quarter too high, and absorption near the edge was often only half the measured."}, "notes": ["r²SCAN+rVV10 misplaces the f levels of La, so the transitions from or to them are unreliable.", "The onsets share the error of HSE06's gap. In our tests on 150 semiconductors to which it gave 1 to 4 eV, HSE06 missed the measured gap by 0.3 eV on average, and was up to about 1 eV too narrow in ionic ones.", "Coordinates of k are in the reciprocal axes of the conventional cell.", "The remaining notes are on the crystal's structure and ground state.", "The gap in r²SCAN+rVV10 is typically 20 to 30% too narrow, by our tests."], "structure": {"cell": {"a": 7.263, "b": 12.58, "c": 7.279, "beta": 109.47}, "sites": [["Na", "2a", 0, 0, 0], ["Na", "4g", 0, 0.3349, 0], ["La", "2d", 0, 0.5, 0.5], ["Y", "4h", 0, 0.1669, 0.5], ["Se", "4i", 0.2337, 0, 0.7366], ["Se", "8j", 0.2514, 0.3274, 0.7357]], "relaxed_in": "r²SCAN+rVV10", "starting_structure": "a calculated one from the Alexandria database"}, "values": {"refractive_index_at_long_wavelengths": 2.35, "electronic_permittivity": 5.51, "refractive_index_at_589_nm": 2.5, "refractive_index_at_589_nm_by_polarisation": {"perpendicular to the ab plane": 2.39, "along b": 2.55, "along a": 2.55}, "birefringence_at_long_wavelengths": 0.121, "birefringence_at_589_nm": 0.159, "abbe_number": 11, "onset_of_direct_absorption_at_1_per_μm_eV": 3.47, "onset_above_band_gap_eV": 0.7, "onset_of_direct_absorption_at_10_per_μm_eV": 3.61, "direct_absorption_at_589_nm_per_μm": 0, "efficiency_of_an_ideal_solar_cell_0.5_μm_thick_by_direct_absorption_percent": 1.4}, "ground_state": {"method": "r²SCAN+rVV10", "program": "dft", "energy_above_hull_meV_per_atom": 6, "magnetic_order": "none"}, "notes_on_the_results": {"notes": ["Every transition is moved up by 0.47 eV, which makes the least direct gap 3.12 eV, as in HSE06. The band gap in HSE06 is 2.77 eV, and without phonons nothing is absorbed between the two.", "The transition across r²SCAN+rVV10's least direct gap, at the zone-boundary point k = (0.5, 0.5, −0.5), is weak: its Kane energy 2|p|²/m is 0.06 eV, as a mean over polarisations. The first transition at that point whose mean Kane energy is 1 eV or more lies 0.38 eV higher.", "Direct absorption that is under 1 per μm, but can still matter in a thick piece, begins at the least direct gap of 3.12 eV.", "The polarisations' onsets lie close together: their spread, from where one reaches 1 per μm to where all do, is 0.03 eV.", "Up to 10 eV, the mean ε₂, smoothed by 0.1 eV, has peaks of 9.5 at 4.0 eV and 9.8 at 6.5 eV.", "Sunlight (AM1.5G) offers 3.4 mA/cm² above the band gap of 2.77 eV, of which a film 500 nm thick on a mirror, with no reflection at its front, absorbs 0.6 by direct transitions. With only the radiative loss of a perfect absorber with that gap, a film's efficiency would be 1.4%. With so indirect a gap a real film also absorbs with a phonon's help, as silicon does, and could be far more efficient.", "Spin–orbit coupling, which is left out, narrows the band gap by 0.15 eV, but hardly changes the least direct one."]}, "run_times": {"this_property": ["HSE06 single point with band energies (12 atoms, 36 k-points, bands at 3 k-points): 31 s on 16 vCPUs (Intel Xeon).", "r²SCAN+rVV10 single point with independent-particle optics (12 atoms, 4×4×4 k-mesh, 157 bands, k·p interpolation between the k-points): 3.0 min on 4 vCPUs (Intel Xeon).", "r²SCAN+rVV10 single point with independent-particle optics (12 atoms, 4×4×4 k-mesh, 1 k-point for the optics, 47 empty bands): 67 s on 4 vCPUs (Intel Xeon).", "Together these used 25 vCPU-minutes."]}}